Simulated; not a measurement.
{"material": "amorphous SiO₂/largely crystalline HfO₂ with an oxide layer of 75% La and 25% Zr", "family": "dipole layers between amorphous silica and largely crystalline hafnia", "design": {"dopant": "La", "codopant": "Zr", "share": 25}, "added_cations_1e14_per_cm2": {"La": 5.44, "Zr": 1.81}, "method": "Learned potentials made this structure. NEP89 quenched the two films, and PET-MAD relaxed them, and then, with every mass set to 25 u, melted the middle of the stack at 5000 K, held it at 3200 K for 4.5 ps, cooled it to 1400 K in 9 ps and then to 100 K, and relaxed it. r²SCAN at 500 eV (PAW, Γ point, dipole correction) then relaxed it for up to 12 steps, towards 0.12 eV/Å. Atoms tagged 0 stayed where the potentials put them, and those tagged 2 moved as one body. The undoped stacks' and crystalline oxides' values were calculated beforehand in the DFT code, with the same PAW files. A threshold shift is the vacuum step of a blank, which is the same stack with a layer of HfO₂, less this stack's.", "check_against_measurements": "This method missed its check: for six elements, differences between mean shifts were 0.32 V off, where 0.25 was allowed and predicting no change gives 0.44. That supports a large change's direction, and not its size. The other quantities are unchecked. No measured shift was compared for Zr.", "limits": "There is no silicon channel, gate metal or fixed charge, and the layer was put at the interface by hand. The potentials have no explicit long-range electrostatics. PET-MAD's energies favour large dipoles more than r²SCAN's do, so it probably exaggerates differences between layers. The slab's free faces can set its gap. The melt's height is fixed by an assumed volume for each oxide, which the added thickness mostly repeats.", "note": "This is one small glass. Its step scatters from glass to glass by 0.6 to 1.2 V, depending on the layer, so only the mean of many is a prediction. A state's shares are as the DFT code divides it among the atoms, and another division would give other shares.", "zero_of_the_shifts": "The blank only adds HfO₂ to HfO₂, which should shift nothing, yet its vacuum step lies 0.26 ± 0.05 V from that of the stack with no layer, for an unknown cause. So the zero of these shifts is unsure by about that much, and those from the blank were mostly more negative than the measured ones.", "threshold_shift_of_all_cells_V": {"mean": -0.582, "standard_error": 0.071, "cells": 128, "mean_from_the_stack_with_no_layer": -0.317}, "r2SCAN": {"vacuum_step_hafnia_less_silica_eV": -1.263, "slab_gap_eV": 4.119, "highest_filled_state_shares": {"O": 0.95, "Si": 0.0, "Hf": 0.05, "La": 0.0, "Zr": 0.0}, "lowest_empty_state_shares": {"O": 0.43, "Si": 0.0, "Hf": 0.46, "La": 0.05, "Zr": 0.05}, "threshold_shift_V": 0.516, "largest_force_left_eV_per_angstrom": 0.096, "dopants": {"La": {"effective_coordination_number": 5.96, "oxygen_bond_angstrom": 2.469, "share_of_its_oxygens_on_Si": 0.54, "share_of_its_oxygens_on_Hf": 0.57}, "Zr": {"effective_coordination_number": 4.33, "oxygen_bond_angstrom": 2.031, "share_of_its_oxygens_on_Si": 0.3, "share_of_its_oxygens_on_Hf": 0.5}}, "Si_O_Si_bridges": 40, "oxygens_on_one_Si": 16, "O_O_bonds": 0}, "structure_from_the_learned_potentials": {"cell_angstrom": [10.5, 10.5, 29.0], "elements": "O Si Si O Si Si O O O O O O O O Si Si O Si O O Si O Si O O O O O O O O O Si Si Si Si O Si O O O O O O O O O Si Si Si O O Si O Si Si Si O O Si O Si O O O O O O O O Si O O O O Hf O Hf Hf O O Hf O O Hf O O O O O O O O O Hf O O O O Hf Hf O Hf Hf Hf O O Hf O Hf O O Hf Hf Hf O Hf O Hf Hf O Hf O O O O O O O O O O O O Hf O O Hf O O Hf Hf O O O O O La O O O O O O Zr La O La O La La La Zr O O", "tags": "001111010100100111101010100001111000001110011111100001000101111000001001212112212111211222221112121212211222212222211212111111122121111222211212111111111111111111111", "positions_angstrom": [[3.792, 8.636, 7.456], [7.759, 6.128, 5.723], [8.578, 1.139, 8.518], [2.107, 9.477, 12.014], [10.247, 8.894, 8.595], [0.537, 9.528, 11.504], [2.529, 9.743, 5.527], [4.01, 5.084, 9.638], [0.84, 8.974, 7.33], [9.618, 7.386, 8.765], [9.82, 1.981, 7.859], [0.315, 0.647, 5.839], [0.592, 9.182, 9.921], [5.934, 2.507, 5.433], [5.158, 8.145, 8.198], [0.317, 6.921, 15.382], [7.015, 1.249, 12.594], [3.085, 1.425, 8.779], [4.573, 2.687, 10.532], [5.305, 6.587, 7.815], [0.183, 2.195, 15.31], [7.894, 6.068, 7.334], [6.146, 7.903, 11.183], [7.062, 10.428, 5.387], [6.621, 3.358, 9.318], [6.581, 5.103, 5.275], [7.075, 1.338, 7.585], [5.059, 8.904, 5.15], [7.426, 7.683, 5.314], [10.474, 0.526, 11.794], [10.029, 8.493, 12.244], [6.279, 0.797, 10.071], [8.015, 3.531, 10.127], [0.003, 4.905, 5.862], [1.467, 10.311, 6.612], [2.9, 5.617, 5.656], [6.392, 8.9, 7.455], [5.436, 4.038, 5.74], [5.216, 4.637, 13.07], [5.161, 7.54, 12.423], [7.977, 3.804, 11.729], [0.161, 3.307, 5.709], [8.515, 2.015, 5.536], [5.298, 8.297, 9.81], [10.033, 8.397, 15.233], [8.627, 2.011, 9.915], [2.592, 2.953, 9.014], [6.221, 0.269, 11.597], [5.59, 2.072, 9.339], [7.073, 1.446, 5.967], [10.377, 5.223, 7.461], [4.625, 1.343, 8.164], [3.629, 8.592, 5.82], [8.865, 4.829, 9.545], [6.535, 8.962, 5.816], [9.963, 1.967, 6.239], [4.356, 5.309, 8.08], [2.231, 3.936, 11.41], [9.2, 5.596, 5.141], [3.311, 3.745, 10.262], [2.919, 0.57, 10.151], [3.148, 0.183, 11.709], [9.047, 10.068, 8.517], [1.372, 5.433, 5.188], [4.016, 4.548, 5.069], [2.956, 5.472, 7.282], [5.168, 4.098, 7.356], [2.117, 0.875, 7.686], [0.347, 1.785, 16.852], [3.246, 7.139, 5.249], [9.157, 5.873, 8.314], [2.801, 1.428, 12.713], [4.237, 7.444, 23.931], [0.697, 3.801, 20.298], [0.739, 10.258, 23.886], [7.772, 2.563, 18.723], [7.72, 2.606, 16.647], [0.739, 3.639, 22.396], [4.239, 8.89, 22.409], [7.575, 7.424, 14.099], [5.991, 5.054, 21.914], [2.637, 9.99, 19.785], [3.701, 6.217, 18.585], [4.288, 1.654, 16.812], [4.238, 3.638, 22.398], [2.902, 10.373, 15.19], [5.537, 2.105, 14.607], [5.991, 10.303, 21.924], [0.738, 5.004, 23.871], [7.736, 10.258, 23.885], [7.741, 5.005, 23.871], [2.489, 5.052, 21.915], [8.131, 6.594, 19.328], [6.836, 0.702, 18.367], [3.987, 2.46, 18.698], [7.736, 2.2, 23.927], [4.701, 10.409, 12.038], [7.736, 7.445, 23.929], [5.851, 3.241, 18.503], [5.988, 6.3, 23.501], [5.857, 9.764, 19.554], [4.236, 2.198, 23.929], [0.739, 8.892, 22.411], [9.521, 5.358, 19.807], [8.494, 4.556, 16.157], [2.489, 2.524, 22.114], [9.489, 7.777, 22.119], [7.738, 8.891, 22.41], [9.487, 10.304, 21.929], [3.69, 7.57, 17.139], [5.988, 7.777, 22.118], [2.488, 10.305, 21.927], [9.488, 6.299, 23.501], [9.487, 1.057, 23.51], [2.488, 6.3, 23.501], [9.451, 1.443, 19.34], [9.466, 9.966, 19.703], [0.738, 2.2, 23.926], [6.306, 1.213, 16.339], [5.988, 1.053, 23.508], [0.755, 6.284, 19.553], [0.604, 2.612, 18.654], [7.163, 10.134, 15.607], [4.403, 0.746, 19.637], [2.311, 3.725, 18.234], [4.029, 3.881, 20.243], [7.288, 6.8, 11.088], [9.487, 2.525, 22.115], [4.242, 10.256, 23.883], [9.737, 6.148, 16.392], [4.239, 5.004, 23.871], [4.216, 8.811, 20.335], [9.407, 3.94, 18.164], [7.691, 9.201, 20.245], [6.578, 3.315, 13.246], [9.489, 5.052, 21.913], [5.986, 2.525, 22.115], [7.737, 3.639, 22.396], [2.489, 7.778, 22.119], [5.599, 8.426, 18.041], [2.364, 5.15, 19.737], [2.488, 1.055, 23.509], [2.742, 9.156, 17.957], [0.738, 7.444, 23.93], [1.687, 2.64, 14.775], [7.841, 3.895, 20.243], [7.088, 5.612, 17.055], [7.849, 7.909, 16.855], [7.456, 4.712, 14.375], [10.287, 0.806, 14.583], [0.297, 6.135, 13.995], [9.736, 3.395, 14.855], [0.766, 9.269, 20.256], [4.786, 7.045, 15.562], [3.434, 1.591, 14.767], [9.05, 6.331, 12.488], [6.969, 9.319, 11.638], [0.759, 2.568, 12.398], [9.53, 9.294, 17.885], [6.048, 5.534, 19.372], [8.615, 9.856, 13.664], [0.957, 9.794, 16.408], [5.786, 6.441, 13.948], [1.754, 7.318, 16.147], [1.981, 1.25, 19.065]]}, "structure_after_r2SCAN": {"cell_angstrom": [10.5, 10.5, 29.0], "elements": "O Si Si O Si Si O O O O O O O O Si Si O Si O O Si O Si O O O O O O O O O Si Si Si Si O Si O O O O O O O O O Si Si Si O O Si O Si Si Si O O Si O Si O O O O O O O O Si O O O O Hf O Hf Hf O O Hf O O Hf O O O O O O O O O Hf O O O O Hf Hf O Hf Hf Hf O O Hf O Hf O O Hf Hf Hf O Hf O Hf Hf O Hf O O O O O O O O O O O O Hf O O Hf O O Hf Hf O O O O O La O O O O O O Zr La O La O La La La Zr O O", "tags": "001111010100100111101010100001111000001110011111100001000101111000001001212112212111211222221112121212211222212222211212111111122121111222211212111111111111111111111", "positions_angstrom": [[3.792, 8.636, 7.456], [7.759, 6.128, 5.723], [8.581, 1.125, 8.508], [2.084, 9.372, 11.984], [10.248, 8.879, 8.579], [0.519, 9.434, 11.467], [2.529, 9.743, 5.527], [4.024, 5.052, 9.637], [0.84, 8.974, 7.33], [9.603, 7.385, 8.747], [9.82, 1.981, 7.859], [0.315, 0.647, 5.839], [0.623, 9.129, 9.883], [5.934, 2.507, 5.433], [5.158, 8.145, 8.198], [0.174, 6.857, 15.293], [6.972, 1.182, 12.546], [3.094, 1.386, 8.787], [4.62, 2.661, 10.565], [5.305, 6.587, 7.815], [0.025, 2.158, 15.166], [7.894, 6.068, 7.334], [6.096, 7.84, 11.138], [7.062, 10.428, 5.387], [6.623, 3.324, 9.283], [6.581, 5.103, 5.275], [7.075, 1.338, 7.585], [5.059, 8.904, 5.15], [7.426, 7.683, 5.314], [10.454, 0.433, 11.715], [9.985, 8.397, 12.161], [6.266, 0.738, 10.038], [8.005, 3.511, 10.096], [0.003, 4.905, 5.862], [1.467, 10.311, 6.612], [2.9, 5.617, 5.656], [6.392, 8.9, 7.455], [5.436, 4.038, 5.74], [5.073, 4.568, 12.932], [5.09, 7.46, 12.345], [7.942, 3.775, 11.692], [0.161, 3.307, 5.709], [8.515, 2.015, 5.536], [5.247, 8.304, 9.798], [9.893, 8.331, 15.121], [8.625, 1.99, 9.912], [2.607, 2.903, 9.082], [6.171, 0.2, 11.558], [5.597, 2.038, 9.336], [7.073, 1.446, 5.967], [10.377, 5.223, 7.461], [4.625, 1.343, 8.164], [3.629, 8.592, 5.82], [8.868, 4.801, 9.528], [6.535, 8.962, 5.816], [9.963, 1.967, 6.239], [4.356, 5.309, 8.08], [2.26, 3.92, 11.438], [9.2, 5.596, 5.141], [3.35, 3.72, 10.303], [2.945, 0.468, 10.109], [3.107, 0.088, 11.674], [9.057, 10.059, 8.506], [1.372, 5.433, 5.188], [4.016, 4.548, 5.069], [2.956, 5.472, 7.282], [5.168, 4.098, 7.356], [2.117, 0.875, 7.686], [0.162, 1.758, 16.714], [3.246, 7.139, 5.249], [9.157, 5.873, 8.314], [2.722, 1.356, 12.622], [3.992, 7.42, 23.789], [0.469, 3.762, 20.158], [0.494, 10.234, 23.744], [7.556, 2.521, 18.584], [7.524, 2.55, 16.518], [0.494, 3.614, 22.254], [3.994, 8.866, 22.267], [7.44, 7.328, 14.032], [5.746, 5.029, 21.772], [2.406, 9.953, 19.652], [3.492, 6.179, 18.45], [4.128, 1.613, 16.69], [3.993, 3.613, 22.256], [2.734, 10.342, 15.106], [5.387, 2.046, 14.477], [5.745, 10.279, 21.782], [0.493, 4.979, 23.729], [7.491, 10.233, 23.743], [7.496, 4.98, 23.729], [2.244, 5.028, 21.773], [7.91, 6.546, 19.202], [6.615, 0.675, 18.241], [3.77, 2.421, 18.552], [7.491, 2.176, 23.785], [4.662, 10.35, 12.025], [7.491, 7.42, 23.788], [5.633, 3.21, 18.381], [5.742, 6.275, 23.359], [5.624, 9.733, 19.41], [3.991, 2.174, 23.787], [0.494, 8.867, 22.269], [9.297, 5.311, 19.668], [8.328, 4.488, 16.041], [2.244, 2.499, 21.972], [9.244, 7.753, 21.977], [7.493, 8.866, 22.268], [9.242, 10.279, 21.787], [3.508, 7.538, 17.013], [5.742, 7.752, 21.976], [2.242, 10.28, 21.785], [9.242, 6.274, 23.359], [9.242, 1.032, 23.368], [2.243, 6.275, 23.359], [9.231, 1.4, 19.208], [9.226, 9.927, 19.566], [0.493, 2.176, 23.784], [6.14, 1.141, 16.197], [5.742, 1.028, 23.366], [0.526, 6.232, 19.402], [0.387, 2.563, 18.524], [7.023, 10.075, 15.485], [4.169, 0.716, 19.502], [2.09, 3.682, 18.088], [3.788, 3.842, 20.104], [7.23, 6.741, 10.978], [9.242, 2.5, 21.974], [3.997, 10.232, 23.741], [9.57, 6.085, 16.272], [3.994, 4.979, 23.729], [3.989, 8.783, 20.199], [9.195, 3.889, 18.027], [7.449, 9.176, 20.113], [6.427, 3.251, 13.125], [9.244, 5.028, 21.772], [5.741, 2.5, 21.973], [7.492, 3.615, 22.255], [2.244, 7.754, 21.977], [5.383, 8.404, 17.895], [2.14, 5.11, 19.58], [2.243, 1.03, 23.367], [2.539, 9.119, 17.837], [0.493, 7.42, 23.788], [1.529, 2.596, 14.638], [7.621, 3.854, 20.102], [6.906, 5.538, 16.905], [7.659, 7.854, 16.693], [7.274, 4.641, 14.262], [10.134, 0.759, 14.461], [0.209, 6.059, 13.914], [9.563, 3.351, 14.727], [0.528, 9.242, 20.118], [4.623, 6.971, 15.462], [3.284, 1.552, 14.671], [8.952, 6.223, 12.439], [6.918, 9.249, 11.6], [0.689, 2.513, 12.235], [9.308, 9.275, 17.75], [5.821, 5.488, 19.222], [8.528, 9.77, 13.559], [0.777, 9.76, 16.32], [5.642, 6.342, 13.876], [1.589, 7.264, 16.063], [1.749, 1.192, 18.904]]}, "run_times": ["melt and quench of 2 cells with the learned potential PET-MAD, 64 runs (165 atoms): 2,070 to 5,464 s each on 4 vCPUs (AMD EPYC, Intel Xeon).", "r²SCAN relaxation, 128 runs (165 atoms): 116 to 907 s each on 16 vCPUs (AMD EPYC, Intel Xeon).", "HSE06 single point, 4 runs (165 atoms): 551 to 879 s each on 16 vCPUs (AMD EPYC, Intel Xeon)."]}